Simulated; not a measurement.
{"formula": "Li4BiInO6", "space_group": "C2", "property": "relaxed structure and formation energy", "method": {"name": "r²SCAN", "program": "dft", "known_error": "On oxides and halides in our tests, it missed measured formation enthalpies by 0.07 eV per atom and volumes by 1% on average. Its competing phases and elements may have used any of our builds. Put on one zero, their energies agreed within 0.13 meV per atom in nine of ten, but about one magnetic run in fifty ended in another state."}, "notes": ["A learned potential took the relaxation's first steps, and DFT finished it. No distortion of lower symmetry was looked for, except any that an order of spins or orbitals brings, so the crystal may be unstable against one.", "The values with spin–orbit coupling rest on a further run, with no atom moved. All the others leave it out. In our tests on four compounds of Pb, formation energies lay 0.12 eV per atom below measured enthalpies on average without the coupling, and 0.03 below with it.", "The hull is built from a list of measured and predicted phases of these elements, in the same method. Most of those were relaxed by a learned potential and then loosely by DFT, which in a few left the potential's cell as it was.", "Without spin–orbit coupling, which lowers free atoms of Tl, Pb, Bi and Po, the cohesive energy is too high.", "A label such as Li1 counts that element's sites, in the structure's order.", "The formation energy is relative to bcc Li, rhombohedral Bi, tetragonal In and O₂ molecules.", "Our list of phases has no other structure of this formula, so none was compared.", "The gap of an oxide of Zn, Cd, In or tetravalent Sn in r²SCAN is often half the real one."], "structure": {"cell": {"a": 5.415, "b": 9.357, "c": 5.283, "beta": 110.03}, "sites": [["Li", "2a", 0, 0, 0], ["Li", "2a", 0, 0.3113, 0], ["Li", "2a", 0, 0.6508, 0], ["Li", "2b", 0, 0.1549, 0.5], ["Bi", "2b", 0, 0.488, 0.5], ["In", "2b", 0, 0.8224, 0.5], ["O", "4c", 0.2351, 0.6509, 0.7451], ["O", "4c", 0.241, 0.4868, 0.262], ["O", "4c", 0.2457, 0.33, 0.742]], "relaxed_in": "r²SCAN", "before_relaxation": {"source": "a calculated one from the Open Quantum Materials Database", "space_group": "C2", "cell": {"a": 5.417, "b": 9.354, "c": 5.264, "beta": 110.11}, "sites": [["Li", "2a", 0, 0, 0], ["Li", "2a", 0, 0.3128, 0], ["Li", "2a", 0, 0.6564, 0], ["Li", "2b", 0, 0.1564, 0.5], ["Bi", "2b", 0, 0.4893, 0.5], ["In", "2b", 0, 0.8238, 0.5], ["O", "4c", 0.2399, 0.6525, 0.748], ["O", "4c", 0.241, 0.4893, 0.2578], ["O", "4c", 0.2463, 0.3294, 0.7467]]}}, "values": {"formation_energy_eV_per_atom": -1.768, "energy_above_hull_meV_per_atom": 0, "cohesive_energy_eV_per_atom": 4.1, "band_gap_eV": 2.43, "gap_is_direct": false, "least_direct_gap_eV": 2.6, "density_g_per_cm3": 5.91, "volume_Å3_per_atom": 10.48, "magnetic_order": "none", "formation_energy_with_spin_orbit_eV_per_atom": -1.73, "band_gap_with_spin_orbit_eV": 2.46, "least_direct_gap_with_spin_orbit_eV": 2.62, "dimensions_of_bonding": 3, "is_polar": true, "nearest_neighbours_Å": {"Bi–O": 2.1, "Li–O": 2.13, "In–O": 2.17}, "neighbours": {"Li1, Li2, Li3 and Li4": "6 O at 2.13 to 2.30 Å [LiO₆ octahedron, angles 85 to 97°]", "Bi": "6 O (4 at 2.10 and 2 at 2.12 Å) [BiO₆ octahedron]", "In": "6 O (2 at 2.17 and 4 at 2.18 Å) [InO₆ octahedron, angles 84 to 93°]", "O1, O2 and O3": "1 Bi at 2.10 to 2.12 Å, 4 Li at 2.13 to 2.30 Å and 1 In at 2.17 to 2.18 Å"}, "shortest_distances_of_other_pairs_Å": {"Li–Li": 2.91, "Li–Bi": 3.05, "Li–In": 3.07, "Bi–In": 3.12}, "lowest_mixture_of_other_formulas": [{"formula": "Li3BiO4", "space_group": "P4_2/mnm", "share_of_atoms": 0.667, "formation_energy_eV_per_atom": -1.675, "structure_is_from": "the Materials Project"}, {"formula": "LiInO2", "space_group": "I4_1/amd", "share_of_atoms": 0.333, "formation_energy_eV_per_atom": -1.95, "structure_is_from": "the Materials Project"}], "energy_above_that_mixture_meV_per_atom": -1}, "notes_on_the_results": {"notes": ["Through their 6 O, Li1 to Li3 each share edges with 8 Li, 2 Bi and 2 In, and corners with 2 Li (Li–O–Li 175 to 178°), 2 Bi and 2 In. Through its 6 O, Li4 shares edges with 6 Li, 3 Bi and 3 In, and corners with 6 Li (Li–O–Li 175 to 178°). Through its 6 O, Bi shares edges with 9 Li and 3 In, and corners with 6 Li. Through its 6 O, In shares edges with 9 Li and 3 Bi, and corners with 6 Li.", "The relaxed crystal is itself among the listed phases, one from OQMD.", "No moments survive from a start with parallel spins.", "The band gap is indirect, from a point near k = (0.05, 1, −0.06) to Γ. The least direct gap lies at Γ. Here k is in the reciprocal axes of the conventional cell."]}, "run_times": {"relaxation_and_ground_state": ["The learned potential PET-MAD, first guess at the structure, which DFT may not use (12 atoms): 11 s on 4 vCPUs (AMD EPYC).", "r²SCAN single point, 3 runs (12 atoms): from 11 s (60 k-points) to 34 s (288 k-points) on 4 vCPUs (Intel Xeon), summing to 69 s.", "r²SCAN relaxation (12 atoms, 80 k-points, 6 steps): 26 s on 4 vCPUs (Intel Xeon).", "r²SCAN single point with band energies (12 atoms, 80 k-points, bands at 150 k-points): 6 s on 16 vCPUs (AMD EPYC).", "r²SCAN single point with band energies, 2 runs (12 atoms, 80 k-points): 16 s (bands at 10 k-points) and 23 s (bands at 21 k-points) on 4 vCPUs (Intel Xeon).", "r²SCAN+SOC single point with band energies (12 atoms, 60 k-points, bands at 13 k-points): 12 s on 16 vCPUs (Intel Xeon).", "Together these used 14 vCPU-minutes."]}}